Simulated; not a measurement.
{"formula": "Sc2MgAg2", "space_group": "P4/mbm", "property": "optical response and colour of a metal", "method": {"name": "r²SCAN", "program": "dft", "known_error": "In our tests on 21 metals, its reflectance near 633 nm missed the measured one by 4 percentage points in the median, but by 19 to 28 in copper, TiN and AuAl₂, and in an earlier test by 38 in VN."}, "notes": ["The spectrum is that of independent particles, without local fields or spin–orbit coupling. The free electrons' damping isn't calculated, but taken as 0.1 eV. The transitions between bands are smeared by 0.1 eV, and their lifetimes, which would smooth peaks and dips, are left out.", "A reflectance is a flat surface's at normal incidence, and the colour is that of its mirror reflection in daylight. They and ε are means over polarisations. The film is free-standing and has that mean ε, and the sunlight is AM1.5G. The sphere is far smaller than the wavelength, and a value for a range is a mean over photon energy.", "r²SCAN puts the filled d bands of Ag too high, so any transitions from them begin too low, in a true metal by some tenths of an eV.", "The lowest plasmon is taken as the first energy at which ε₁ rises through zero with an ε₂ under 2, or under 5 if that zero is sharp. The strongest peak of energy loss can lie far higher. Over 8 eV ε₁ often grazes zero, so the plasmon can be many eV wide, and another zero could have counted. Its energy hasn't been tested against measurement."], "structure": {"cell": {"a": 7.77, "c": 3.461}, "sites": [["Sc", "4g", 0.1638, 0.6638, 0], ["Mg", "2b", 0, 0, 0.5], ["Ag", "4h", 0.3681, 0.8681, 0.5]], "relaxed_in": "r²SCAN", "starting_structure": "a calculated one from the Alexandria database"}, "values": {"unscreened_plasma_energy_of_free_electrons_eV": 3.81, "least_unscreened_plasma_energy_over_polarisations_eV": 3.29, "polarisation_of_plasmon_and_onset": "along c", "lowest_plasmon_eV": 11.27, "interband_onset_eV": null, "reflectance_percent": {"450 nm": 55, "550 nm": 58, "633 nm": 60, "650 nm": 60}, "permittivity_at_633_nm": {"ε1": -6.9, "ε2": 14}, "interband_ε2": {"0.5 eV": 61, "0.75 eV": 45, "1 eV": 38, "1.25 eV": 21, "1.5 eV": 17, "2 eV": 14, "3 eV": 5.9, "5 eV": 6.2}, "plasmonic_quality_−ε1/ε2_at_633_nm": 0.49, "colour_CIELAB": {"L*": 81, "a*": 0, "b*": 4, "C*": 4}, "sunlight_absorbed_by_an_opaque_piece_percent": 37, "daylight_through_a_10_nm_film_percent": 33, "width_of_hyperbolic_range_eV": 0.0, "absorption_of_a_small_sphere_in_water_um2_per_um3": {"400 to 700 nm": 28, "700 to 1350 nm": 5.9}, "mean_interband_ε2_from_800_to_2500_nm": 34}, "ground_state": {"method": "r²SCAN", "program": "dft", "energy_above_hull_meV_per_atom": 8, "magnetic_order": "none"}, "notes_on_the_results": {"notes": ["The free electrons' plasma energy is 3.81 eV (3.3 across c and 4.7 along c). The plasmon is given for light polarised along c, where the crystal conducts best. That polarisation's ε₁ first rises through zero at 5.14 eV, but with an ε₂ of 4.6 that is too damped to count as a plasmon. With such a loss a zero counts only if its width is under a fifth of its energy, and this one's width is 2.30 eV. The lowest zero that is sharp, or has little loss, is the plasmon at 11.27 eV.", "Up to 8 eV, the mean ε₂ of the transitions between bands has a local peak of 7.3 at 5.3 eV. For light polarised along c, the ε₂ of the transitions between bands is already over 1 at 0.3 eV, the lowest energy that is looked at, so no onset is given. A clear window, in which it stays under 1 just above the plasmon, is looked for only where the plasmon lies under 5 eV.", "At 633 nm, depending on the polarisation, it reflects 63% across c and 54% along c, a contrast of 8 points by the unrounded values.", "Between 0.5 and 5 eV, a small sphere of it in water absorbs with its most prominent peak at 3.36 eV, where its cross-section for each volume is 61 μm² per μm³ and ε is −2.2 + 4.7i for the polarisation that absorbs most. The sphere's plasmon needs ε₁ near −3.5 and a small ε₂.", "From 3.58 eV to 5.14 eV, ε₁ is negative for one polarisation and positive for another, and that is the widest of several such stretches. But to count as hyperbolic it has to be larger in size than ε₂ in both, and no such range is 0.05 eV wide. Within that stretch it comes nearest at 4.36 eV, where ε is 2.8 + 7.6i across c and −1.7 + 5.3i along c."]}, "run_times": {"this_property": ["r²SCAN single point with independent-particle optics (10 atoms, 288 k-points, 144-point k-mesh for the optics, 154 bands, k·p interpolation between the k-points): 80 s on 4 vCPUs (AMD EPYC)."]}}